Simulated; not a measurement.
{"formula": "K3PuP2S8", "space_group": "P2_1/c", "property": "Bader charges", "method": {"name": "r²SCAN+rVV10, with Bader's analysis of the density", "program": "our DFT code", "known_error": "In our tests on over 100 crystals, our DFT code's and VASP's mean charges of an element differed by 0.01 e in the median, and by about 0.3 e at most, in perchlorates, where our DFT code's match a calculation with all the electrons."}, "notes": ["Sites are numbered by element in the order of the structure's list, and are given only where an element's atoms differ by 0.05 e or more.", "A Bader charge is not an oxidation state: in a salt it's usually smaller, and in an alloy it also counts how the atoms share the space.", "Our own script averages the atoms' charges, and gives any maximum of the density on a bond between two like atoms of a non-metal or metalloid to those atoms.", "The values leave out spin–orbit coupling.", "The remaining notes are on the crystal's structure and ground state.", "A partly filled 5f shell has several states in r²SCAN, and a calculation can end in one that is up to 0.1 eV per atom above the lowest, with another gap and another ranking of the magnetic orders.", "r²SCAN puts the filled 5f levels of plutonium too high and the empty ones too low, so the real gap may be much wider than r²SCAN's.", "With spin–orbit coupling a gap in r²SCAN+rVV10 is usually too narrow, so it needn't be nearer the real one than the gap without.", "r²SCAN+rVV10 can choose the wrong magnetic order, or give one to a crystal that really has none."], "caution": "The crystal's structure or ground state is in some doubt; see the notes after the results.", "structure": {"cell": {"a": 8.9, "b": 17.02, "c": 9.368, "beta": 88.41}, "sites": [["K", "4e", 0.1066, 0.2084, 0.1363], ["K", "4e", 0.2296, 0.0251, 0.5186], ["K", "4e", 0.3925, 0.7023, 0.8627], ["Pu", "4e", 0.278, 0.5101, 0.4665], ["P", "4e", 0.0267, 0.6005, 0.723], ["P", "4e", 0.4905, 0.1058, 0.2468], ["S", "4e", 0.0387, 0.0192, 0.182], ["S", "4e", 0.0681, 0.6286, 0.9264], ["S", "4e", 0.1721, 0.6562, 0.5853], ["S", "4e", 0.1899, 0.1304, 0.8223], ["S", "4e", 0.2865, 0.6208, 0.2238], ["S", "4e", 0.3645, 0.174, 0.3764], ["S", "4e", 0.4533, 0.5144, 0.7469], ["S", "4e", 0.454, 0.1296, 0.0356]], "relaxed_in": "r²SCAN+rVV10", "starting_structure": "a measured one from the Crystallography Open Database"}, "values": {"mean_charges_e": {"K": 0.85, "Pu": 1.84, "P": 1.68, "S": -0.97}, "charges_of_unlike_sites_e": {"S1": -0.96, "S2": -0.99, "S3": -0.95, "S4": -0.95, "S5": -0.96, "S6": -1.01, "S7": -0.96, "S8": -0.95}, "mean_basin_volumes_Å3": {"K": 21.8, "Pu": 20.1, "P": 9.7, "S": 31.1}}, "ground_state": {"method": "r²SCAN+rVV10", "program": "our DFT code", "energy_above_hull_meV_per_atom": 0, "magnetic_order": "antiferromagnetic", "kind_of_order_is_decided_in_this_method": false}, "notes_on_the_results": {"notes": ["The remaining notes are on the crystal's structure and ground state.", "The ground state's moments on plutonium are the spins alone, without the orbital moments that spin–orbit coupling brings. The real moments on plutonium, and their order, may be quite different, or they may vanish.", "The magnetic order is undecided, since the lowest states are too close to rank with confidence.", "The ground state's band edges weren't searched for again with spin–orbit coupling, so its gap with that may be too wide."]}, "run_times": {"this_property": ["Our DFT code, r²SCAN+rVV10 single point with Bader charges (56 atoms, 36 k-points, spin-polarised): 6.0 min on 16 vCPUs (AMD EPYC)."]}}